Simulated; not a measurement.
{"formula": "Sc5In4Ga", "space_group": "P4/mmm", "property": "magnetic moments under pressure", "method": {"name": "r²SCAN, from cells of slightly less and more volume with the shape and atoms relaxed, at 0 K", "program": "dft", "known_error": "In our tests of r²SCAN on three strongly magnetic metals, the net moment's fall with pressure was within 12% of the measured one in two of them, but three times too small in YFe₂, and in 29 crystals whose d ln m/d ln V was 1 or more, another meta-GGA found no magnetic order in half, and typically differed by a factor of two in the rest."}, "notes": ["The remaining notes are on the crystal's structure and ground state.", "r²SCAN can give a metal moments that are too large, or that the real one lacks, and can choose the wrong order."], "caution": "The crystal's structure or ground state is in some doubt; see the notes after the results.", "structure": {"cell": {"a": 3.17, "c": 21.429}, "sites": [["Sc", "1a", 0, 0, 0], ["Sc", "2g", 0, 0, 0.2055], ["Sc", "2g", 0, 0, 0.4116], ["In", "2h", 0.5, 0.5, 0.1026], ["In", "2h", 0.5, 0.5, 0.3077], ["Ga", "1d", 0.5, 0.5, 0.5]], "relaxed_in": "r²SCAN", "starting_structure": "a calculated one from the Alexandria database"}, "values": {"log_moment_slope_with_log_volume": 0.61, "hydrostatic_bulk_modulus_GPa": 73.7}, "ground_state": {"method": "r²SCAN", "program": "dft", "energy_above_hull_meV_per_atom": 13, "magnetic_order": "antiferromagnetic", "kind_of_order_is_decided_in_this_method": false}, "notes_on_the_results": {"notes": ["With 2% less and more volume (steps of 0.02 in ln V), and the shape and atoms relaxed, in the same magnetic order, the pressure changes by +1.54 and −1.41 GPa, which is a bulk modulus of 73.7 GPa. Each 1% of volume changes a by 0.36% and c by 0.28%.", "The integral of the spin density's size, which is 0.26 μB per atom, changes by −1.18% when squeezed and by +1.27% when stretched, so d ln m/d ln V is 0.61.", "The remaining notes are on the crystal's structure and ground state.", "The magnetic order is undecided, since the lowest states are too close to rank with confidence."]}, "run_times": {"this_property": ["r²SCAN relaxation in a fixed cell, 7 runs (20 atoms, 242 k-points, spin-polarised): from 25 s (1 step) to 48 s (3 steps) on 16 vCPUs (AMD EPYC), summing to 4.2 min."]}}